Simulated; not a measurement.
{"formula": "K2LiMnH6", "space_group": "P-3m1", "property": "relaxed structure and formation energy", "method": {"name": "r²SCAN", "program": "dft", "known_error": "On compounds other than oxides and halides in our tests, it missed measured formation enthalpies by 0.06 eV per atom and volumes by 1.6% on average. Its competing phases and elements may have used any of our builds. Put on one zero, their energies agreed within 0.13 meV per atom in nine of ten, but about one magnetic run in fifty ended in another state."}, "notes": ["A learned potential took the relaxation's first steps, and DFT finished it. No distortion of lower symmetry was looked for, except any that an order of spins or orbitals brings, so the crystal may be unstable against one.", "The hull is built from a list of measured and predicted phases of these elements, in the same method. Most of those were relaxed by a learned potential and then loosely by DFT, which in a few left the potential's cell as it was.", "In our tests the cohesive energies of 22 transition metals missed by 0.4 eV per atom on average, and a compound carries its elements' errors in proportion.", "The formation energy leaves out zero-point energy, which matters with so much hydrogen.", "The formation energy is relative to bcc K, bcc Li, antiferromagnetic δ-Mn (lower in r²SCAN than its usual form) and H₂ molecules.", "Our list of phases has no other structure of this formula, so none was compared.", "r²SCAN can choose the wrong magnetic order, or give one to a crystal that really has none."], "caution": "Some of these results are doubtful; see the notes after them.", "values": {"formation_energy_eV_per_atom": -0.291, "energy_above_hull_meV_per_atom": 0, "cohesive_energy_eV_per_atom": 2.34, "band_gap_eV": 0.75, "gap_is_direct": false, "least_direct_gap_eV": 0.81, "density_g_per_cm3": 1.8, "volume_Å3_per_atom": 13.45, "magnetic_order": "ferromagnetic", "kind_of_order_is_decided_in_this_method": false, "net_moment_μB_per_formula_unit": 2.0, "dimensions_of_bonding": 3, "is_polar": false, "nearest_neighbours_Å": {"Mn–H": 1.67, "Li–H": 1.96, "K–H": 2.85}, "neighbours": {"K": "12 H (9 at 2.85 and 3 at 3.35 Å) [distorted KH₁₂ anticuboctahedron]", "Li": "6 H at 1.96 Å", "Mn": "6 H at 1.67 Å [MnH₆ octahedron]", "H": "1 Mn at 1.67 Å, 1 Li at 1.96 Å and 4 K (3 at 2.85 and 1 at 3.35 Å)"}, "shortest_distances_of_other_pairs_Å": {"Li–Mn": 2.42, "K–Mn": 3.45, "K–Li": 3.52, "K–K": 3.95}, "lowest_mixture_of_other_formulas": [{"formula": "K2MnH6", "space_group": "Fm-3m", "share_of_atoms": 0.562, "formation_energy_eV_per_atom": -0.215, "structure_is_from": "Alexandria"}, {"formula": "K3MnH5", "space_group": "I4/mcm", "share_of_atoms": 0.225, "formation_energy_eV_per_atom": -0.242, "structure_is_from": "the Materials Project"}, {"formula": "LiH", "space_group": "Fm-3m", "share_of_atoms": 0.2, "formation_energy_eV_per_atom": -0.468, "structure_is_from": "the Materials Project"}, {"formula": "Mn", "share_of_atoms": 0.013}], "energy_above_that_mixture_meV_per_atom": -22}, "structure": {"cell": {"a": 5.662, "c": 4.844}, "sites": [["K", "2d", "1/3", "2/3", 0.2703], ["Li", "1a", 0, 0, 0], ["Mn", "1b", 0, 0, 0.5], ["H", "6i", 0.1367, 0.8633, 0.7043]], "relaxed_in": "r²SCAN", "before_relaxation": {"source": "a calculated one from the Alexandria database", "space_group": "P-3m1", "cell": {"a": 5.64, "c": 4.855}, "sites": [["K", "2d", "1/3", "2/3", 0.2665], ["Li", "1a", 0, 0, 0], ["Mn", "1b", 0, 0, 0.5], ["H", "6i", 0.137, 0.863, 0.7072]]}}, "notes_on_the_results": {"notes": ["Another state ties with parallel spins, which are shown by convention.", "The lowest orders that were compared lie within 1 meV per magnetic atom of each other, so in this method the crystal would order only below about 10 K, if at all, unless other pairs of spins couple more strongly.", "Through its 6 H, Li shares faces with 2 Mn. Through its 6 H, Mn shares faces with 2 Li. That count leaves out K.", "The relaxed crystal is itself among the listed phases, one from Alexandria.", "The magnetic order is undecided, since the lowest states are too close to rank with confidence.", "The gap depends on the order: in r²SCAN and on the same k-points, another state, with opposed spins and no net moment, has a gap that is 0.06 eV wider.", "The band gap is indirect, from K to L. Both edges of the gap belong to the minority spin. The least direct gap within one spin lies at L.", "Without a U, the gap in r²SCAN of a compound with moments on an open d shell can be several times too narrow."]}, "run_times": {"relaxation_and_ground_state": ["The learned potential PET-OMat, first guess at the structure, which DFT may not use (10 atoms): 9 s on 4 vCPUs (Intel Xeon).", "r²SCAN single point, 5 runs (spin-polarised): from 4 s (10 atoms, 150 k-points, light settings) to 50 s (20 atoms, 192 k-points) on 4 vCPUs, summing to 74 s.", "r²SCAN relaxation (10 atoms, 150 k-points, spin-polarised, 6 steps): 13 s on 4 vCPUs (Intel Xeon 6975P-C).", "r²SCAN single point, 3 runs (10 atoms, light settings): from 10 s (150 k-points) to 18 s (6×6×6 k-mesh, spin-polarised) on 4 vCPUs (Intel Xeon), summing to 39 s.", "r²SCAN single point, 2 runs (20 atoms, spin-polarised, light settings): 5 s (108 k-points) and 8 s (90 k-points) on 16 vCPUs.", "r²SCAN single point with band energies, 3 runs (10 atoms, 384 k-points, spin-polarised): from 13 s (bands at 115 k-points) to 21 s (bands at 19 k-points) on 4 vCPUs, summing to 47 s.", "Together these used 16 vCPU-minutes."]}}